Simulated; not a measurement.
{"formula": "LiBO2", "space_group": "P2_1/c", "property": "relaxed structure and ground state", "method": {"name": "rev-vdW-DF2", "program": "VASP 6.6.1", "in_general": "The crystal is relaxed with density functional theory in VASP, a plane-wave PAW code, using rev-vdW-DF2, a nonlocal van der Waals functional, with spin. DFT starts from a learned potential's guess (PET-MAD or PET-OMat) where that lies near the starting structure, and from the starting structure too where the guess goes far. A few collinear magnetic orders are tried wherever a moment survives, and the relaxation keeps the starting symmetry unless such an order lowers it. All this is at 0 K, for perfectly ordered crystals, without zero-point energy, spin–orbit coupling or a Hubbard U. VASP gives the energies, forces and stresses, and our own optimiser moves the atoms and the cell, with the stress corrected for the finite cutoff."}, "values": {"volume_Å3_per_atom": 9.3, "density_g_per_cm3": 2.22, "formation_energy_eV_per_atom": -2.5, "band_gap_eV": 5.58, "least_direct_gap_eV": 5.58, "magnetic_order": "none"}, "structure": {"cell": {"a": 5.853, "b": 4.382, "c": 6.404, "beta": 115.11}, "sites": [["Li", "4e", 0.0665, 0.2116, 0.1556], ["B", "4e", 0.3754, 0.6765, 0.2277], ["O", "4e", 0.1447, 0.7231, 0.6834], ["O", "4e", 0.4145, 0.1437, 0.7412]], "relaxed_in": "rev-vdW-DF2", "starting_structure": "a measured one from the Crystallography Open Database", "before_relaxation": {"space_group": "P2_1/c", "cell": {"a": 5.838, "b": 4.348, "c": 6.449, "beta": 115.12}, "sites": [["Li", "4e", 0.0678, 0.2131, 0.1563], ["B", "4e", 0.3767, 0.6735, 0.228], ["O", "4e", 0.1452, 0.7259, 0.6831], ["O", "4e", 0.4154, 0.145, 0.7408]]}}, "measured": ["Measured at an unlisted temperature: a = 5.838 Å, b = 4.348 Å, c = 6.449 Å and β = 115.12° (Zachariasen, Acta Crystallographica 17, 749, 1964; COD 2310701). The relaxed volume is 0.3% larger. In the measured cell, the relaxed fractional coordinates put every atom within 0.02 Å of its measured place."], "notes_on_the_results": {"notes": ["Relaxed LiBO₂: space group P2_1/c, 16 atoms in the primitive cell, 9.30 Å³ per atom, 2.22 g/cm³", "Neighbours: Li has 5 O (4 at 1.94 to 1.99 and 1 at 2.51 Å). B has 3 O (1 at 1.33, 1 at 1.40 and 1 at 1.42 Å). O1 has 1 B at 1.33 Å and 4 Li (3 at 1.94 to 1.99 and 1 at 2.51 Å). O2 has 2 B at 1.40 and 1.42 Å (132° apart) and 1 Li at 1.98 Å. The shortest Li–Li distance is 2.59 Å and Li–B 2.63 Å.", "Formation energy: −2.500 eV per atom, from bcc Li (space group Im-3m), α-rhombohedral B (space group R-3m) and O₂ molecules.", "Magnetism: no moments survive from a start with parallel spins.", "Band gap (rev-vdW-DF2): 5.58 eV, direct, at Γ."]}, "run_times": {"this_calculation": ["VASP, rev-vdW-DF2 single point, 2 runs (16 atoms): 33 s (36 k-points, spin-polarised, light settings) and 53 s (144 k-points) on 32 vCPUs (AMD EPYC).", "The learned potential PET-OMat, finite-difference Hessian to precondition DFT's relaxation (16 atoms): 9 s on 4 vCPUs (Intel Xeon).", "VASP, rev-vdW-DF2 relaxation (16 atoms, 36 k-points, 3 steps): 61 s on 32 vCPUs (AMD EPYC).", "VASP, rev-vdW-DF2 single point with band energies (16 atoms, 72 k-points, bands at 133 k-points): 71 s on 32 vCPUs (AMD EPYC).", "Together these used 1.9 vCPU-hours."]}}